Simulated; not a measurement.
{"formula": "CaSe", "space_group": "Fm-3m", "property": "orbital make-up of the electronic states", "method": {"name": "r²SCAN+rVV10, with Löwdin's projections of the states", "program": "our DFT code", "known_error": "In our tests on 61 crystals, our DFT code and VASP agreed within 0.05 eV on a centre and 1 point on a share nine times in ten, but another choice of orbitals often changes a share by 10 to 60% of itself, and typically moves a centre by 0.1 eV, or by 0.3 for an early metal's d and 0.7 for a metal's p."}, "notes": ["Our DFT code projects the states on free atoms' orbitals, made orthogonal by Löwdin's method, and our own script averages over energy, so counts and shares are approximate.", "A shell's centre is the mean energy of the middle 80% of its filled states, over all its element's atoms, and its marks are the means around their 10% and 90% points. Its count includes its share of the bonds, so a formally empty shell has one too.", "Energies are from the valence-band top, and states are counted down to −17 eV. A shell may have gaps between its marks, so its centre is a mean and needn't be a level. Weight in a distant band can pull a mark far out, and the centre too.", "The shares of the highest filled and the lowest empty state are means over any states that are degenerate with them. Those within 0.3 eV can differ, since a flatter band nearby can outweigh that state.", "The rest of the states lies in shells that aren't named, such as most elements' outer s, or in no orbital, as between the atoms. Most metals' empty p shells aren't projected on, so their neighbours' counts and shares take in part of that weight.", "The empty d shell of Ca is projected on for the shares, and not for the counts.", "The d shell of Ca is wide enough to take in part of the neighbours' states, so its weight in the filled states can be too high.", "These states are calculated without spin–orbit coupling, which would split Se 4p.", "The remaining notes are on the crystal's structure and ground state.", "The gap in r²SCAN+rVV10 is typically 20 to 30% too narrow, by our tests."], "structure": {"cell": {"a": 5.909}, "sites": [["Ca", "4a", 0, 0, 0], ["Se", "4b", 0.5, 0.5, 0.5]], "relaxed_in": "r²SCAN+rVV10", "starting_structure": "a measured one from the Crystallography Open Database"}, "values": {"filled_shells": {"Se 4p": {"electrons_per_atom": 5.4, "centre_eV": -1.55, "lower_mark_eV": -2.7, "upper_mark_eV": -0.8}}, "shares_within_0.3_eV_of_the_valence_band_top_percent": {"Se 4p": 94, "Ca 3d": 4, "the rest": 1}, "shares_within_0.3_eV_of_the_conduction_band_bottom_percent": {"Ca 3d": 92, "Se 4p": 2, "the rest": 6}, "shares_of_the_highest_filled_state_percent": {"Se 4p": 99, "the rest": 1}, "shares_of_the_lowest_empty_state_percent": {"Ca 3d": 94, "the rest": 6}}, "ground_state": {"method": "r²SCAN+rVV10", "program": "our DFT code", "energy_above_hull_meV_per_atom": 0, "magnetic_order": "none"}, "run_times": {"this_property": ["Our DFT code, r²SCAN+rVV10 single point with density of states, 2 runs (2 atoms, 8×8×8 k-mesh, 16×16×16 k-mesh for the density of states): 5 to 7 s each on 4 vCPUs (Intel Xeon).", "Of these, the runs added for the analysis of the shells used 20 vCPU-seconds.", "Of these, the runs added for the analysis of the band edges used 28 vCPU-seconds."]}}